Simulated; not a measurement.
{"formula": "Cs3RuF6", "space_group": "C2/m", "property": "magnetic ordering temperature, exchange couplings and magnons", "method": {"name": "r²SCAN fit to collinear orders' energies, with a classical Monte Carlo", "program": "The DFT code and UppASD 6.0.2", "known_error": "On insulators in our tests, it came within a quarter of the measured ordering temperature for 8 of 17, and was mostly too high."}, "notes": ["These values belong to the calculated collinear order, which may well not be the real one, and another order would have others.", "The couplings are from the energies of collinear orders, with the relaxed crystal held. 14 runs were made, in cells of up to 40 atoms. The k-meshes have 24 to 64 points.", "The Curie–Weiss temperature is much rougher than an ordering temperature, and can have the wrong sign where couplings compete.", "A coupling's neighbours are the number of such pairs that an atom of its first site has, on average.", "With the same couplings, quantum spins S would have mean-field and Curie–Weiss temperatures (S + 1)/S times as large as these classical ones.", "The remaining notes are on the crystal's structure and ground state.", "r²SCAN can choose the wrong magnetic order, or give one to a crystal that really has none."], "caution": "The crystal's structure or ground state is in some doubt; see the notes after the results.", "values": {"curie_temperature_K": 0.28, "mean_field_temperature_K": 0.37, "curie_weiss_temperature_K": 0.37, "model_keeps_the_order": true, "magnon_bandwidth_meV": 0.35, "spin_wave_stiffness_meV_Å2": 1.3, "exchange_stiffness_pJ_per_m": 0.0, "mean_spins_with_what_they_induce_μB": {"Ru": 1.0}, "chief_couplings": [{"pair": "Ru–Ru", "distance_Å": 6.53, "neighbours": 2, "J_meV": 0.0}, {"pair": "Ru–Ru", "distance_Å": 6.56, "neighbours": 4, "J_meV": 0.01}, {"pair": "Ru–Ru", "distance_Å": 6.92, "neighbours": 4, "J_meV": 0.01}]}, "structure": {"cell": {"a": 11.371, "b": 6.531, "c": 6.947, "beta": 123.33}, "sites": [["Cs", "2a", 0, 0, 0], ["Cs", "4i", 0.2379, 0, 0.7309], ["Ru", "2d", 0, 0.5, 0.5], ["F", "4i", 0.3, 0, 0.2295], ["F", "8j", 0.0447, 0.2825, 0.3441]], "relaxed_in": "r²SCAN", "starting_structure": "a calculated one from the Alexandria database"}, "ground_state": {"method": "r²SCAN", "program": "dft", "energy_above_hull_meV_per_atom": 13, "magnetic_order": "ferromagnetic", "kind_of_order_is_decided_in_this_method": false}, "notes_on_the_results": {"notes": ["They are fitted to E = −Σ J e·e over pairs of unit vectors, so a positive J favours parallel spins. There are 4 couplings, out to 6.9 Å, which take in those of longer bonds. Of the couplings, 1 is too small to tell from none, and taken as none. The fit misses the energies by 0.00 meV per spin, where those energies span 0.09 meV per spin.", "All of one atom's couplings add up to: Ru +0.10 meV.", "In the model this order is stable against every small turn, so no spiral, canting or other order lies lower.", "The magnons are from linear spin-wave theory without anisotropy. Their stiffness is the geometric mean of three principal values that run from 0.82 to 2.2 meV Å².", "The remaining notes are on the crystal's structure and ground state.", "Learned potentials relaxed some other structures of this formula and put them higher, and DFT didn't calculate them, so one may still be lower.", "The magnetic order is undecided, since the lowest states are too close to rank with confidence.", "Without a U, the gap in r²SCAN of a compound with moments on an open d shell can be several times too narrow.", "The ground state leaves out spin–orbit coupling, which is strong on Ru, and can change or remove the moments, and with them the order and any gap."]}, "run_times": {"this_property": ["r²SCAN single point, 14 runs (spin-polarised): from 16 s (20 atoms, 48 k-points) to 58 s (40 atoms, 24 k-points) on 16 vCPUs, summing to 6.1 min.", "UppASD, classical Heisenberg Monte Carlo temperature scan with the model's ground state and spin waves (1 spin and 5 couplings per cell, supercells of some thousands of spins): 23 s on 16 vCPUs (AMD EPYC).", "Together these used 1.7 vCPU-hours."]}}